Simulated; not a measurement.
{"formula": "Mg5TiO4(BO3)2", "space_group": "Pmc2_1", "property": "electric field gradients and quadrupole couplings", "method": {"name": "r²SCAN", "program": "dft", "known_error": "In our tests on 74 crystals, 83 quadrupole couplings of various elements lay typically 10% from the measured ones, and within 25% four times in five, though small ones can be far off."}, "notes": ["The gradients are for atoms at rest. Vzz is the tensor's principal value of largest size. A coupling is the size of eQVzz/h, for the isotope's tabulated quadrupole moment Q (Stone, IAEA, INDC(NDS)-0833, 2021). A site's number counts its element's sites in the structure's order."], "caution": "Some of these results are doubtful; see the notes after them.", "structure": {"cell": {"a": 3.012, "b": 9.283, "c": 12.334}, "sites": [["Mg", "2a", 0, 0.2346, 0], ["Mg", "2a", 0, 0.239, 0.2764], ["Mg", "2a", 0, 0.2367, 0.5671], ["Mg", "2b", 0.5, 0.018, 0.1629], ["Mg", "2b", 0.5, 0.2302, 0.7763], ["Ti", "2b", 0.5, 0.4915, 0.3969], ["B", "2b", 0.5, 0.0287, 0.4206], ["B", "2b", 0.5, 0.4836, 0.1412], ["O", "2a", 0, 0.133, 0.7068], ["O", "2a", 0, 0.1525, 0.1371], ["O", "2a", 0, 0.3658, 0.4251], ["O", "2a", 0, 0.3738, 0.8602], ["O", "2b", 0.5, 0.1066, 0.326], ["O", "2b", 0.5, 0.1029, 0.5169], ["O", "2b", 0.5, 0.1221, 0.9218], ["O", "2b", 0.5, 0.371, 0.638], ["O", "2b", 0.5, 0.4085, 0.0417], ["O", "2b", 0.5, 0.4101, 0.2409]], "relaxed_in": "r²SCAN", "starting_structure": "a calculated one from the Materials Project"}, "values": {"sites": {"Mg1": {"Vzz_1e21_V_per_m2": -3.19, "asymmetry": 0.02, "isotope": "25Mg", "quadrupole_coupling_size_MHz": 15.3, "highest_NQR_line_MHz": 4.6}, "Mg2": {"Vzz_1e21_V_per_m2": -2.02, "asymmetry": 0.05, "isotope": "25Mg", "quadrupole_coupling_size_MHz": 9.71, "highest_NQR_line_MHz": 2.91}, "Mg3": {"Vzz_1e21_V_per_m2": -1.14, "asymmetry": 0.0, "isotope": "25Mg", "quadrupole_coupling_size_MHz": 5.46, "highest_NQR_line_MHz": 1.64}, "Mg4": {"Vzz_1e21_V_per_m2": 2.13, "asymmetry": 0.53, "isotope": "25Mg", "quadrupole_coupling_size_MHz": 10.2, "highest_NQR_line_MHz": 2.93}, "Mg5": {"Vzz_1e21_V_per_m2": -1.43, "asymmetry": 0.93, "isotope": "25Mg", "quadrupole_coupling_size_MHz": 6.87, "highest_NQR_line_MHz": 1.84}, "Ti": {"Vzz_1e21_V_per_m2": -4.27, "asymmetry": 0.58, "isotope": "49Ti", "quadrupole_coupling_size_MHz": 25.5, "highest_NQR_line_MHz": 5.27}, "B1": {"Vzz_1e21_V_per_m2": 2.82, "asymmetry": 0.09, "Vzz_axis": "along a", "isotope": "11B", "quadrupole_coupling_size_MHz": 2.76, "highest_NQR_line_MHz": 1.38}, "B2": {"Vzz_1e21_V_per_m2": 2.62, "asymmetry": 0.29, "Vzz_axis": "along a", "isotope": "11B", "quadrupole_coupling_size_MHz": 2.57, "highest_NQR_line_MHz": 1.3}, "O1": {"Vzz_1e21_V_per_m2": 1.76, "asymmetry": 0.87, "isotope": "17O", "quadrupole_coupling_size_MHz": 1.09, "highest_NQR_line_MHz": 0.294}, "O2": {"Vzz_1e21_V_per_m2": 0.83, "asymmetry": 0.13, "isotope": "17O", "quadrupole_coupling_size_MHz": 0.517, "highest_NQR_line_MHz": 0.154}, "O3": {"Vzz_1e21_V_per_m2": -0.53, "asymmetry": 0.61, "isotope": "17O", "quadrupole_coupling_size_MHz": 0.328, "highest_NQR_line_MHz": 0.092}, "O4": {"Vzz_1e21_V_per_m2": 3.15, "asymmetry": 0.45, "isotope": "17O", "quadrupole_coupling_size_MHz": 1.95, "highest_NQR_line_MHz": 0.565}, "O5": {"Vzz_1e21_V_per_m2": 6.24, "asymmetry": 0.98, "isotope": "17O", "quadrupole_coupling_size_MHz": 3.86, "highest_NQR_line_MHz": 1.02}, "O6": {"Vzz_1e21_V_per_m2": -5.91, "asymmetry": 0.94, "isotope": "17O", "quadrupole_coupling_size_MHz": 3.66, "highest_NQR_line_MHz": 0.978}, "O7": {"Vzz_1e21_V_per_m2": 7.07, "asymmetry": 0.76, "isotope": "17O", "quadrupole_coupling_size_MHz": 4.38, "highest_NQR_line_MHz": 1.2}, "O8": {"Vzz_1e21_V_per_m2": -5.8, "asymmetry": 0.87, "isotope": "17O", "quadrupole_coupling_size_MHz": 3.59, "highest_NQR_line_MHz": 0.97}, "O9": {"Vzz_1e21_V_per_m2": 6.56, "asymmetry": 0.31, "isotope": "17O", "quadrupole_coupling_size_MHz": 4.06, "highest_NQR_line_MHz": 1.2}, "O10": {"Vzz_1e21_V_per_m2": 6.85, "asymmetry": 0.3, "isotope": "17O", "quadrupole_coupling_size_MHz": 4.24, "highest_NQR_line_MHz": 1.25}}}, "ground_state": {"method": "r²SCAN", "program": "dft", "energy_above_hull_meV_per_atom": 57, "magnetic_order": "none"}, "notes_on_the_results": {"notes": ["By Löwdin's projections, B1's p orbital along the axis of Vzz holds 0.53 electrons, and the two across it 0.64 each on average; B2's p orbital along the axis of Vzz holds 0.53 electrons, and the two across it 0.63 each on average. These counts move charge from anions to cations, so they compare only between sites with like neighbours, and to about 0.03 electron. In our tests an imbalance of under 0.2 electron followed the gradient poorly.", "Where the asymmetry is near 1, Vzz's sign and axis say little.", "The remaining notes are on the crystal's structure and ground state.", "At its size, the gap in r²SCAN is typically 20 to 40% too narrow, by our tests, and can be under half the real one."]}, "run_times": {"this_property": ["r²SCAN single point with electric field gradients (36 atoms, 108 k-points): 18 s on 16 vCPUs (AMD EPYC).", "r²SCAN single point (36 atoms, 108 k-points): 31 s on 16 vCPUs (AMD EPYC).", "Together these used 13 vCPU-minutes."]}}